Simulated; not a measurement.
{"formula": "Rh2IrPt9", "space_group": "P4/mmm", "property": "orbital make-up of the electronic states", "method": {"name": "r²SCAN, with Löwdin's projections of the states", "program": "our DFT code", "known_error": "In our tests on 61 crystals, our DFT code and VASP agreed within 0.05 eV on a centre and 1 point on a share nine times in ten, but another choice of orbitals often changes a share by 10 to 60% of itself, and typically moves a centre by 0.1 eV, or by 0.3 for an early metal's d and 0.7 for a metal's p."}, "notes": ["Our DFT code projects the states on free atoms' orbitals, made orthogonal by Löwdin's method, and our own script averages over energy, so counts and shares are approximate.", "A shell's centre is the mean energy of the middle 80% of its filled states, over all its element's atoms, and its marks are the means around their 10% and 90% points. Its count includes its share of the bonds, so a formally empty shell has one too.", "Energies are from the Fermi level, and states are counted down to −12 eV. A shell may have gaps between its marks, so its centre is a mean and needn't be a level. Weight in a distant band can pull a mark far out, and the centre too.", "Densities of states are of both spins, and are converged to about 5%, except beside narrow peaks and in dips. Those at the Fermi level are averaged over about 0.1 eV, so beside a steep edge they take in its tail.", "The rest of the states lies in shells that aren't named, such as most elements' outer s, or in no orbital, as between the atoms. Most metals' empty p shells aren't projected on, so their neighbours' counts and shares take in part of that weight.", "These states are calculated without spin–orbit coupling, which would split Ir 5d and Pt 5d.", "The remaining notes are on the crystal's structure and ground state.", "The magnetic orders were compared without spin–orbit coupling, which is strong on Rh, and can change which is lowest."], "caution": "The crystal's structure or ground state is in some doubt; see the notes after the results.", "values": {"filled_shells": {"Rh 4d": {"electrons_per_atom": 8.2, "centre_eV": -2.61, "lower_mark_eV": -5.7, "upper_mark_eV": -0.4}, "Ir 5d": {"electrons_per_atom": 7.9, "centre_eV": -3.19, "lower_mark_eV": -6.4, "upper_mark_eV": -0.5}, "Pt 5d": {"electrons_per_atom": 8.9, "centre_eV": -3.7, "lower_mark_eV": -6.3, "upper_mark_eV": -0.8}}, "states_at_the_fermi_level_per_eV_per_atom": 1.68, "mean_states_per_eV_per_atom_in_ranges_from_the_fermi_level": {"−1.5 to 0 eV": 1.26, "−0.3 to 0 eV": 1.57, "0 to 0.3 eV": 1.52, "0 to 1.5 eV": 0.71}, "shares_at_the_fermi_level_percent": {"Pt 5d": 66, "Rh 4d": 21, "Ir 5d": 10, "the rest": 4}, "states_at_the_fermi_level_per_eV_per_atom_of_its_element": {"Rh 4d": 2.14, "Ir 5d": 1.94, "Pt 5d": 1.47}}, "structure": {"cell": {"a": 3.907, "c": 11.747}, "sites": [["Rh", "2g", 0, 0, 0.3327], ["Ir", "1a", 0, 0, 0], ["Pt", "1c", 0.5, 0.5, 0], ["Pt", "2e", 0, 0.5, 0.5], ["Pt", "2h", 0.5, 0.5, 0.3342], ["Pt", "4i", 0, 0.5, 0.1666]], "relaxed_in": "r²SCAN", "starting_structure": "a calculated one from the Alexandria database"}, "ground_state": {"method": "r²SCAN", "program": "our DFT code", "energy_above_hull_meV_per_atom": 38, "magnetic_order": "ferromagnetic", "kind_of_order_is_decided_in_this_method": false}, "notes_on_the_results": {"notes": ["Within 1.5 eV of the Fermi level the density of states, per eV and atom and averaged over about 0.1 eV, is highest (1.68) at the Fermi level. Within 1.5 eV of the Fermi level it is lowest (0.28) at +1.40 eV.", "The remaining notes are on the crystal's structure and ground state.", "The magnetic order is undecided, since the lowest states are too close to rank with confidence. DFT often gives a metal weak moments that the real one lacks, so this one's may not be real.", "Spin–orbit coupling takes the ground state's largest spin moment from 0.56 to 0.32 μB."]}, "run_times": {"this_property": ["Our DFT code, r²SCAN single point with density of states, 3 runs (12 atoms, 1,734-point k-mesh for the density of states, spin-polarised): from 50 s (243 k-points) to 4.6 min (980 k-points) on 16 vCPUs (AMD EPYC), summing to 9.2 min."]}}